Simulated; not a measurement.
{"formula": "MnTeCl6", "space_group": "C2/m", "property": "magnetic ground state among collinear orders", "method": {"name": "r²SCAN+U+rVV10 (U = 1.7 eV on Mn)", "program": "dft", "known_error": "On oxides and halides with a U in our tests, it told rightly whether a magnet has a net moment or is an antiferromagnet in 158 of 184, missed measured ordered moments by 0.3 μB on average, and gave an order to 10 of 11 that really have none. Its competing phases and elements may have used any of our builds. Put on one zero, their energies agreed within 0.13 meV per atom in nine of ten, but about one magnetic run in fifty ended in another state."}, "notes": ["The moments are spins alone, and a site's is that within a sphere whose radius is about 0.4 of its atom's shortest bond.", "The values with spin–orbit coupling rest on a further run, with no atom moved and the spins started along c. All the others leave it out.", "In our tests on five chlorides and bromides, the gap in r²SCAN with a U was up to 1.5 eV too narrow.", "With spin–orbit coupling a gap in r²SCAN+U+rVV10 is usually too narrow, so it needn't be nearer the real one than the gap without."], "caution": "Some of these results are doubtful; see the notes after them.", "structure": {"cell": {"a": 6.245, "b": 10.799, "c": 6.527, "beta": 85.46}, "sites": [["Mn", "2a", 0, 0, 0], ["Te", "2c", 0, 0, 0.5], ["Cl", "4i", 0.3173, 0, 0.2258], ["Cl", "8j", 0.1583, 0.1582, 0.7389]], "relaxed_in": "r²SCAN+U+rVV10 (U = 1.7 eV on Mn)", "starting_structure": "a calculated one from the Alexandria database"}, "values": {"magnetic_order": "antiferromagnetic", "kind_of_order_is_decided_in_this_method": true, "net_moment_μB_per_formula_unit": 0.0, "site_moments_μB": {"Mn": [4.5, -4.5]}, "with_spin_orbit": {"sizes_of_spin_moments_μB": {"Mn": 4.5}}, "without_it_on_the_same_k_points": {"sizes_of_spin_moments_μB": {"Mn": 4.5}}, "list_of_orders": [{"order": "the ground state's order (spins opposed in none of the Mn–Mn pairs at 6.24 Å and all at 6.53 Å)", "energy_meV_per_magnetic_atom": -0.6}, {"order": "spins opposed in 2/3 of the Mn–Mn pairs at 6.24 Å and all at 6.53 Å", "energy_meV_per_magnetic_atom": -0.5}, {"order": "spins opposed in 2/3 of the Mn–Mn pairs at 6.24 Å and none at 6.53 Å", "energy_meV_per_magnetic_atom": -0.3}, {"order": "parallel spins", "energy_meV_per_magnetic_atom": 0}]}, "ground_state": {"method": "r²SCAN+U+rVV10", "program": "dft", "energy_above_hull_meV_per_atom": 87}, "notes_on_the_results": {"notes": ["By their coarse meshes of k-points, the list's energies can be several meV off.", "The lowest orders that were compared lie within 1 meV per magnetic atom of each other, so in this method the crystal would order only below about 10 K, if at all, unless other pairs of spins couple more strongly.", "Spins are parallel out to 6.24 Å, and opposed in all of the Mn–Mn pairs at 6.53 Å and in all at 8.67 Å. The spins form alternating (001) layers, 6.5 Å apart. The pairs that Te bridges at over 140° are Mn–Te–Mn at 6.53 Å (180°), all opposed. With its spins parallel, the net moment is 5.00 μB per formula unit, which counts the spin outside the spheres too.", "This is the lowest state found from ten collinear starts. The list's distances and energies, per Mn, are from rougher runs with fewer k-points, on the structure relaxed from parallel spins. With the full k-points, and relaxed only where that promised a gain, this state lies 0.6 meV per Mn below parallel spins. Relaxing this order promised next to no gain, so its structure is the one to which the parallel start relaxed."]}}